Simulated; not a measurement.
{"formula": "ZrTi5Ru4", "space_group": "P4/mmm", "property": "plasma frequency and Fermi velocity", "method": {"name": "r²SCAN", "program": "The DFT code and BoltzTraP2 26.3.1", "known_error": "In our tests on 28 metals, its plasma frequencies missed the measured ones by 13% in the median and were mostly too high, most of all in the magnets Fe and FeSn, at 1.7 and 2.6 times the measured."}, "notes": ["BoltzTraP2 interpolated the bands from 891 irreducible k-points. The sums over the Fermi surface are at 300 K, without spin–orbit coupling. The plasma frequency is Drude's, unscreened. All electrons are taken to have one mean free path λ, which isn't calculated. Correlations that make electrons heavier are left out."], "structure": {"cell": {"a": 3.078, "c": 16.305}, "sites": [["Zr", "1a", 0, 0, 0], ["Ti", "1d", 0.5, 0.5, 0.5], ["Ti", "2h", 0.5, 0.5, 0.1261], ["Ti", "2h", 0.5, 0.5, 0.3123], ["Ru", "2g", 0, 0, 0.2178], ["Ru", "2g", 0, 0, 0.4061]], "relaxed_in": "r²SCAN", "starting_structure": "a calculated one from the Alexandria database"}, "values": {"plasma_frequency_eV": 3.37, "rms_fermi_velocity_1e5_m_per_s": 4.11, "resistivity_times_mean_free_path_1e-16_ohm_m2": 19.4, "lowest_plasma_frequency_eV": 2.4, "highest_plasma_frequency_eV": 3.77, "resistivity_times_mean_free_path_along_best_axis_1e-16_ohm_m2": 15.7, "resistivity_times_mean_free_path_along_worst_axis_1e-16_ohm_m2": 36.4}, "ground_state": {"method": "r²SCAN", "program": "dft", "energy_above_hull_meV_per_atom": 26, "magnetic_order": "none"}, "notes_on_the_results": {"notes": ["The plasma frequency is 3.77 eV in the ab plane and 2.40 along c, with a root mean square of 3.37. On their own k-mesh, these sums have 0.40 states per eV and atom at the Fermi level.", "The resistivity times λ is 15.7 × 10⁻¹⁶ Ω m² in the ab plane and 36.4 along c, with a harmonic mean of 19.4."]}, "run_times": {"this_property": ["r²SCAN single point with band energies (10 atoms, 324 k-points, bands at 63 k-points): 20 s on 4 vCPUs (AMD EPYC).", "r²SCAN single point with band energies, 6 runs (10 atoms, 324 k-points): from 10 s (bands at 144 k-points) to 21 s (bands at 891 k-points) on 16 vCPUs (AMD EPYC), summing to 1.7 min.", "BoltzTraP2, band interpolation and Boltzmann transport, 4 runs (10 atoms, 7 bands): from 3 s (63 irreducible k-points) to 13 s (891 irreducible k-points) on 4 vCPUs (AMD EPYC), summing to 25 s.", "Together these used 30 vCPU-minutes."]}}